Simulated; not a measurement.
{"formula": "VSbSe4", "space_group": "C2/m", "property": "one free layer's structure and bands, and the energy to peel it off the crystal", "method": {"name": "r²SCAN+rVV10, with HSE06 for the gap that is marked so", "program": "dft", "known_error": "Layers with moments or a Hubbard U are all but untested against measurement, and in our tests of r²SCAN+rVV10 on others its exfoliation energies lay within the wide scatter of measurements for three crystals and 35% under the one measurement for a fourth, the gaps of 11 monolayers were on average a fifth narrower than tunnelling spectra give on a substrate (which itself narrows them), and the ionisation energies of three dichalcogenides were within 0.15 eV of the usual values on a substrate, so that with the narrow gaps their affinities came out 0.4 to 0.6 eV too large, while wide-gap BN's ionisation energy was 1.5 eV too small. Those tests were all without HSE06."}, "notes": ["The gap is called direct or indirect in the zone of the layer's magnetic cell.", "Here k is in the reciprocal vectors of the layer's cell.", "The layer's other figures leave out spin–orbit coupling.", "The free layer keeps the order of spins that it has within the crystal, and no other was tried.", "The shortest contact between the crystal's layers is Se–Se.", "The layer was relaxed with about 14 Å of vacuum between its images, keeping its symmetry, and wasn't tested for distortions or unstable vibrations. Its cell is converged to about 0.3% by its stress, with any steps made between relaxations in fixed cells.", "The space group and the ground state are the bulk crystal's, as are the sizes of the errors in the later notes, though their warnings about the method hold for the layer too.", "The remaining notes are on the crystal's structure and ground state.", "The ground state's two gaps alone don't show whether spin–orbit coupling has inverted the bands.", "r²SCAN+rVV10 can choose the wrong magnetic order, or give one to a crystal that really has none."], "caution": "Some of these results are doubtful; see the notes after them.", "structure": {"free_layer": {"layer_group_in_its_standard_setting": "p2/m11", "cell": {"a": 7.302, "b": 7.488, "gamma": 119.18}, "columns": ["element", "x", "y", "height_Å", "moment_within_its_sphere_μB"], "atoms": [["V", 0.0, 0.0, 0.0, 1.53], ["V", 0.5, 0.0, 0.0, -1.53], ["Sb", 0.0, 0.5, 0.0, 0.0], ["Sb", 0.5, 0.5, 0.0, 0.0], ["Se", 0.3448, 0.6897, -1.54, 0.1], ["Se", 0.8448, 0.6897, -1.54, -0.1], ["Se", 0.329, 0.158, -1.457, 0.0], ["Se", 0.829, 0.158, -1.457, 0.0], ["Se", 0.171, 0.842, 1.457, 0.0], ["Se", 0.671, 0.842, 1.457, 0.0], ["Se", 0.1552, 0.3103, 1.54, -0.1], ["Se", 0.6552, 0.3103, 1.54, 0.1]], "relaxed_in": "r²SCAN+rVV10"}, "bulk_crystal": {"cell": {"a": 12.345, "b": 3.654, "c": 6.561, "beta": 98.95}, "sites": [["V", "2a", 0, 0, 0], ["Sb", "2d", 0, 0.5, 0.5], ["Se", "4i", 0.1262, 0, 0.3465], ["Se", "4i", 0.3808, 0, 0.1223]], "relaxed_in": "r²SCAN+rVV10", "starting_structure": "a calculated one from the Alexandria database"}}, "values": {"exfoliation_energy_meV_per_Å2": 18.5, "exfoliation_energy_meV_per_atom": 74, "exfoliation_energy_from_a_better_stacking_meV_per_Å2": 18.7, "layer_band_gap_eV": 0.5, "layer_gap_is_direct": null, "layer_least_direct_gap_eV": 0.5, "layer_least_direct_gap_at": "Γ", "layer_band_gap_hse06_eV": 0.81, "layer_band_gap_with_spin_orbit_eV": 0.45, "layer_ionisation_energy_eV": 5.93, "layer_electron_affinity_eV": 5.43, "layer_magnetic_order": "antiferromagnetic", "layer_thickness_between_outermost_nuclei_Å": 3.08, "layer_strain_when_freed_percent": {"least": -0.4, "greatest": -0.1}, "layer_spacing_in_the_crystal_Å": 6.1, "shortest_contact_between_layers_Å": 3.67}, "ground_state": {"method": "r²SCAN+rVV10", "program": "dft", "energy_above_hull_meV_per_atom": 14, "magnetic_order": "antiferromagnetic"}, "notes_on_the_results": {"notes": ["By an estimate from runs of rigid layers, the crystal would gain 0.2 meV/Å² by sliding its layers to another stacking.", "The layer's gap comes out indirect, with its valence top at Γ and its conduction bottom at k = (0, 0.5), but by under 0.1 eV, too little for the method to settle.", "In HSE06, by the DFT code, at the same positions and without spin–orbit coupling, the layer's gap is 0.81 eV. The crystal's gap in HSE06 is 0.58 eV.", "In the DFT code's r²SCAN+rVV10, the layer's gap is 0.45 eV with spin–orbit coupling and 0.50 eV without. The run with the coupling was started with the spins along the layer's normal.", "The cell given is the layer's magnetic one, with 2 times the area of its chemical cell.", "The remaining notes are on the crystal's structure and ground state.", "Calculated moments can open a gap as narrow as this crystal's in one that is really a metal, as r²SCAN's do in TaSe₂, though a real gap may also be wider."]}, "run_times": {"this_property": ["r²SCAN+rVV10 single point, 10 runs (12 atoms, spin-polarised): from 9 s (25 k-points, cell with vacuum) to 19 s (150 k-points) on 16 vCPUs (AMD EPYC), summing to 2.5 min.", "r²SCAN+rVV10 relaxation in a fixed cell, 4 runs (12 atoms, 25 k-points, spin-polarised, cell with vacuum): from 12 s (4 steps) to 18 s (5 steps) on 16 vCPUs (AMD EPYC), summing to 61 s.", "r²SCAN+rVV10 single point with band energies, 5 runs (12 atoms, spin-polarised, cell with vacuum): from 15 s (16 k-points, bands at 10 k-points) to 29 s (25 k-points, bands at 31 k-points) on 16 vCPUs (AMD EPYC), summing to 1.9 min.", "HSE06 single point with band energies, 2 runs (12 atoms, 9 k-points, bands at 4 k-points, spin-polarised, cell with vacuum): 42 to 44 s each on 32 vCPUs (AMD EPYC).", "HSE06 single point with band energies, 3 runs (12 atoms, 36 k-points, spin-polarised): from 56 s to 66 s (both of those: bands at 5 k-points) on 16 vCPUs (AMD EPYC), summing to 3.0 min.", "PBEsol+U single point, 4 runs (12 atoms, spin-polarised): from 7 s (8 k-points) to 12 s (4 k-points, cell with vacuum) on 4 vCPUs (AMD EPYC), summing to 38 s.", "PBEsol+U search for the lowest filling of the orbitals, 2 runs (12 atoms, spin-polarised, light settings): 40 s (4 k-points, cell with vacuum) and 79 s (8 k-points) on 4 vCPUs (AMD EPYC).", "r²SCAN+rVV10+SOC single point with band energies (12 atoms, 16 k-points, bands at 10 k-points, cell with vacuum): 46 s on 16 vCPUs (AMD EPYC).", "Together these used 3.4 vCPU-hours."]}}